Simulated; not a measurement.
{"formula": "BaSrFe4O8", "space_group": "Cmc2_1", "property": "altermagnetism and spin splitting", "method": {"name": "r²SCAN+U (U = 2.5 eV on Fe)", "program": "dft", "known_error": "Its classing of a given order agreed with a second analysis for all 137 antiferromagnets in our tests, so it is as sure as the calculated order and structure."}, "notes": ["The remaining notes are on the crystal's structure and ground state.", "In our tests on oxides, the gap in r²SCAN with a U missed measured ones by 0.5 eV on average, and was about as often too wide as too narrow.", "r²SCAN+U can choose the wrong magnetic order, or give one to a crystal that really has none."], "structure": {"cell": {"a": 8.167, "b": 18.859, "c": 5.389}, "sites": [["Ba", "4a", 0, 0.1151, 0], ["Sr", "4a", 0, 0.3684, 0.4679], ["Fe", "8b", 0.2159, 0.2094, 0.4721], ["Fe", "8b", 0.2302, 0.0434, 0.4903], ["O", "4a", 0, 0.046, 0.4862], ["O", "4a", 0, 0.2136, 0.3772], ["O", "8b", 0.1988, 0.3738, 0.8323], ["O", "8b", 0.209, 0.4602, 0.3243], ["O", "8b", 0.222, 0.2054, 0.8195]], "relaxed_in": "r²SCAN+U (U = 2.5 eV on Fe)", "starting_structure": "a calculated one from the Alexandria database"}, "values": {"is_altermagnet": false, "largest_spin_moment_within_a_sphere_μB": 3.67, "best_other_order_less_best_altermagnet_meV_per_magnetic_atom": -32}, "ground_state": {"method": "r²SCAN+U", "program": "dft", "energy_above_hull_meV_per_atom": 13, "magnetic_order": "antiferromagnetic"}, "notes_on_the_results": {"notes": ["In the calculated order, spins are opposed in all of the Fe1–Fe2 pairs at 3.13 Å and in all of the Fe1–Fe1 pairs at 3.15 Å. An element's sites are numbered as they come in the structure. The real crystal's pattern can be another.", "It isn't an altermagnet, since a translation takes one spin's atoms to the other's, which makes the two spins' bands the same at every k-point. Of the orders that were searched, the best altermagnet lies 32 meV per Fe higher. That compares the best order of each sort on the structure and k-points of the search's rougher runs, and so leaves out what each gains by relaxing.", "The remaining notes are on the crystal's structure and ground state.", "The crystal lies 13 meV per atom above another structure of this formula, a measured one (COD 2106662) in space group P-31m."]}}